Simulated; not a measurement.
{"formula": "Hf", "space_group": "Cmcm", "property": "optical response and colour of a metal", "method": {"name": "r²SCAN", "program": "dft", "known_error": "In our tests on 21 metals, its reflectance near 633 nm missed the measured one by 4 percentage points in the median, but by 19 to 28 in copper, TiN and AuAl₂, and in an earlier test by 38 in VN."}, "notes": ["The spectrum is that of independent particles, without local fields or spin–orbit coupling. The free electrons' damping isn't calculated, but taken as 0.1 eV. The transitions between bands are smeared by 0.1 eV, and their lifetimes, which would smooth peaks and dips, are left out.", "A reflectance is a flat surface's at normal incidence, and the colour is that of its mirror reflection in daylight. They and ε are means over polarisations. The film is free-standing and has that mean ε, and the sunlight is AM1.5G. The sphere is far smaller than the wavelength, and a value for a range is a mean over photon energy.", "The lowest plasmon is taken as the first energy at which ε₁ rises through zero with an ε₂ under 2, or under 5 if that zero is sharp. The strongest peak of energy loss can lie far higher. Over 8 eV ε₁ often grazes zero, so the plasmon can be many eV wide, and another zero could have counted. Its energy hasn't been tested against measurement."], "values": {"unscreened_plasma_energy_of_free_electrons_eV": 3.65, "least_unscreened_plasma_energy_over_polarisations_eV": 3.43, "polarisation_of_plasmon_and_onset": "along b", "lowest_plasmon_eV": 8.97, "interband_onset_eV": null, "reflectance_percent": {"450 nm": 52, "550 nm": 57, "633 nm": 56, "650 nm": 56}, "permittivity_at_633_nm": {"ε1": 2.4, "ε2": 25}, "interband_ε2": {"0.5 eV": 55, "0.75 eV": 37, "1 eV": 31, "1.25 eV": 29, "1.5 eV": 26, "2 eV": 25, "3 eV": 16, "5 eV": 8.4}, "colour_CIELAB": {"L*": 80, "a*": -3, "b*": 4, "C*": 5}, "sunlight_absorbed_by_an_opaque_piece_percent": 42, "daylight_through_a_10_nm_film_percent": 19, "width_of_hyperbolic_range_eV": 0.0, "absorption_of_a_small_sphere_in_water_um2_per_um3": {"400 to 700 nm": 13, "700 to 1350 nm": 4.7}, "mean_interband_ε2_from_800_to_2500_nm": 33}, "structure": {"cell": {"a": 3.101, "b": 11.645, "c": 4.916}, "sites": [["Hf", "4c", 0, 0.0649, 0.25], ["Hf", "4c", 0, 0.3207, 0.25]], "relaxed_in": "r²SCAN", "starting_structure": "a calculated one from the Alexandria database"}, "ground_state": {"method": "r²SCAN", "program": "dft", "energy_above_hull_meV_per_atom": 47, "magnetic_order": "none"}, "notes_on_the_results": {"notes": ["The free electrons' plasma energy is 3.65 eV (3.4 along a, 3.9 along b and 3.6 along c). The plasmon is given for light polarised along b, where the crystal conducts best. That polarisation's ε₁ first rises through zero at 0.90 eV, but with an ε₂ of 39 that is too damped to count as a plasmon. The lowest zero that is sharp, or has little loss, is the plasmon at 8.97 eV.", "For light polarised along b, the ε₂ of the transitions between bands is already over 1 at 0.3 eV, the lowest energy that is looked at, so no onset is given. A clear window, in which it stays under 1 just above the plasmon, is looked for only where the plasmon lies under 5 eV.", "At 633 nm, by axis, ε is 9.1 + 21i along a, 2.1 + 29i along b and −4.2 + 25i along c. Depending on the polarisation, it reflects 50% along a, 58% along b and 60% along c, a contrast of 11 points by the unrounded values.", "The absorption of a small sphere of it in water has no strong, clear peak between 0.5 and 5 eV, but rises to 65 μm² per μm³ by 5 eV. The sphere's plasmon needs ε₁ near −3.5 and a small ε₂.", "From 1.59 eV to 3.44 eV, ε₁ is negative for one polarisation and positive for another, and that is the widest of several such stretches. But to count as hyperbolic it has to be larger in size than ε₂ in both, and no such range is 0.05 eV wide. Within that stretch it comes nearest at 2.29 eV, where ε is 3.8 + 23i along a, −4.4 + 25i along b and −3.4 + 21i along c.", "The remaining notes are on the crystal's structure and ground state.", "Another structure of this formula, a measured one (COD 1539076) in space group P6_3/mmc, lies 47 meV per atom below the crystal."]}, "run_times": {"this_property": ["r²SCAN single point with independent-particle optics (4 atoms, 756 k-points, 46 empty bands, k·p interpolation between the k-points): 19 min on 4 vCPUs (AMD EPYC)."]}}